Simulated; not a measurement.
{"formula": "Ir4Si5", "space_group": "P2_1/m", "property": "Seebeck coefficient against doping and temperature", "of": {"carriers": "holes"}, "method": {"name": "Boltzmann equation at a constant relaxation time, on HSE06's bands with spin–orbit coupling, as our own script fitted them to its levels and r²SCAN's", "program": "The DFT code and BoltzTraP2 26.3.1", "known_error": "In our tests on five undoped semimetals at 300 K, it had the wrong sign in two, and missed the measured coefficients by 8 to 79 μV/K, while it gave another, Fe₂VAl, a false gap of about 1 eV. In later tests with the DFT code on ScAs and WSi₂, whose bands overlap by over 1 eV, it had the right signs, and missed their small coefficients by up to 7 μV/K. Our only test on a doped crystal whose bands overlap by over 0.1 eV in r²SCAN was Cu₃SbSe₄, which is really a semiconductor, and there it missed measured coefficients by up to 370 μV/K."}, "notes": ["Each mass is that of one parabolic band with as many holes and the same conductivity or Seebeck coefficient. Those are of the holes alone, and count the undoped crystal's own among them. The Seebeck mass is null where no such band was found.", "The values without an axis are for grains of all orientations side by side. In so low a symmetry the axes are the conductivity's principal ones, which are found anew at each doping and temperature.", "While one sign of carrier conducts, the coefficient depends on how the relaxation time changes with energy, and not on its length. The second set of values has scattering in proportion to the density of states, which in doped crystals missed measurements by more, nearly always falling short, and sometimes had the wrong sign. Among undoped semimetals it had the measured sign in CoSi, NbP, NbAs, TaAs and ScAs, but on r²SCAN's bands not in Fe₂VAl.", "Doping only moves the Fermi level in the static crystal's bands, which is crude at 10²¹ per cm³. Phonon drag and polarons are left out, and whether the crystal can be so doped or so heated isn't calculated."], "caution": "Some of these results are doubtful; see the notes after them.", "structure": {"cell": {"a": 5.912, "b": 3.622, "c": 12.376, "beta": 100.14}, "sites": [["Ir", "2e", 0.1043, 0.25, 0.2733], ["Ir", "2e", 0.2177, 0.25, 0.0489], ["Ir", "2e", 0.2948, 0.25, 0.7306], ["Ir", "2e", 0.2995, 0.25, 0.5009], ["Si", "2e", 0.0296, 0.25, 0.8583], ["Si", "2e", 0.4677, 0.25, 0.2246], ["Si", "2e", 0.4944, 0.25, 0.922], ["Si", "2e", 0.6438, 0.25, 0.6371], ["Si", "2e", 0.8917, 0.25, 0.4256]], "relaxed_in": "r²SCAN", "starting_structure": "a calculated one from the Materials Project"}, "values": {"net_doping_per_cm3": [1e+18, 1e+19, 1e+20, 1e+21], "seebeck_coefficient_microvolt_per_K": {"300 K": [-2, -2, -1, -2], "600 K": [-3, -3, -3, -4], "900 K": [-3, -3, -3, -5]}, "seebeck_coefficient_with_scattering_by_density_of_states_microvolt_per_K": {"300 K": [-7, -8, -8, -21], "600 K": [-17, -17, -19, -35], "900 K": [-26, -26, -28, -42]}, "seebeck_coefficient_by_axis_microvolt_per_K": {"best conducting": {"300 K": [0, 0, 0, 0], "600 K": [0, 0, 0, 0], "900 K": [1, 1, 0, 1]}, "second": {"300 K": [-4, -4, -4, -8], "600 K": [-7, -7, -8, -14], "900 K": [-10, -10, -11, -17]}, "third": {"300 K": [-6, -6, -6, -7], "600 K": [-11, -11, -11, -15], "900 K": [-16, -16, -16, -22]}}, "conductivity_over_relaxation_time_1e18_per_ohm_m_s": {"300 K": [280, 280, 280, 270], "600 K": [280, 280, 280, 270], "900 K": [280, 280, 280, 270]}, "conductivity_over_relaxation_time_by_axis_1e18_per_ohm_m_s": {"best conducting": {"300 K": [590, 590, 590, 590], "600 K": [590, 590, 590, 590], "900 K": [590, 590, 590, 590]}, "second": {"300 K": [170, 170, 170, 160], "600 K": [170, 170, 170, 160], "900 K": [170, 170, 160, 160]}, "third": {"300 K": [82, 82, 81, 74], "600 K": [82, 82, 81, 74], "900 K": [81, 81, 81, 74]}}, "undoped_seebeck_coefficient_microvolt_per_K": {"300 K": -2, "600 K": -3, "900 K": -3}, "undoped_seebeck_coefficient_with_scattering_by_density_of_states_microvolt_per_K": {"300 K": -7, "600 K": -17, "900 K": -26}, "undoped_seebeck_coefficient_by_axis_microvolt_per_K": {"best conducting": {"300 K": 0, "600 K": 0, "900 K": 1}, "second": {"300 K": -4, "600 K": -7, "900 K": -10}, "third": {"300 K": -6, "600 K": -11, "900 K": -16}}, "undoped_conductivity_over_relaxation_time_1e18_per_ohm_m_s": {"300 K": 280, "600 K": 280, "900 K": 280}, "undoped_conductivity_over_relaxation_time_by_axis_1e18_per_ohm_m_s": {"best conducting": {"300 K": 590, "600 K": 590, "900 K": 590}, "second": {"300 K": 170, "600 K": 170, "900 K": 170}, "third": {"300 K": 82, "600 K": 82, "900 K": 81}}, "undoped_carriers_of_each_sign_per_cm3": {"300 K": 5.5e+21, "600 K": 5.5e+21, "900 K": 5.5e+21}, "fermi_level_below_the_valence_band_top_eV": {"300 K": [1.89, 1.89, 1.9, 2.0], "600 K": [1.88, 1.88, 1.89, 1.99], "900 K": [1.87, 1.87, 1.88, 1.98]}, "conductivity_mass_in_electron_masses": {"300 K": [1.1, 1.1, 1.1, 1.2], "600 K": [1.1, 1.1, 1.1, 1.2], "900 K": [1.1, 1.1, 1.1, 1.2]}, "seebeck_mass_in_electron_masses": {"300 K": [null, null, null, null], "600 K": [null, null, null, null], "900 K": [null, null, null, null]}, "overlap_of_these_bands_eV": 3.22}, "ground_state": {"method": "r²SCAN", "program": "dft", "energy_above_hull_meV_per_atom": 0, "magnetic_order": "none"}, "notes_on_the_results": {"notes": ["The bands are r²SCAN's, corrected by a fit to HSE06's own levels at 50 k-points. Near the edges the fit misses a point that is left out of it by about 9 meV, on average.", "The bands have an overlap of 3.22 eV, against an overlap of 2.68 eV in r²SCAN with spin–orbit coupling. A narrow gap or an overlap can change much with the method, and these results with it. HSE06 was made self-consistent on a thin k-mesh, which can widen a narrow gap by about 0.05 eV.", "Within 0.3 eV of their top, the valence bands have maxima at a point near k = (0.47, 0, 0.31) (2 valleys) and at the zone-boundary point k = (0.5, 0, −0.5) (one valley, 0.20 eV lower). Here k is in the reciprocal axes of the conventional cell. Valleys with a barrier of under 15 meV between them count as one.", "BoltzTraP2 interpolated the bands from 823 k-points that symmetry leaves distinct, and misses further points in and around the overlap by about 7 meV.", "If the real crystal has a gap, even HSE06 may leave it too narrow or closed, since the structure was relaxed without one, which can move the bonds that set it.", "The undoped crystal's own electrons and holes change the coefficient by 10 μV/K or more up to 10²¹ per cm³ at 300 K, up to 10²¹ at 600 K and up to 10²¹ at 900 K, and the second set's often at heavier doping and lower temperature too. Those values, of which some even have their sign reversed, hang on the overlap, and on giving electrons and holes the same relaxation time.", "The undoped values hang on the overlap, and the coefficient above all on the assumption that electrons and holes have the same relaxation time.", "No doping that was calculated gives the coefficient the carriers' own sign, so they have no power factor.", "The remaining notes are on the crystal's structure and ground state.", "Learned potentials relaxed some other structures of this formula and put them higher, and DFT didn't calculate them, so one may still be lower."]}, "run_times": {"this_property": ["r²SCAN+SOC single point with band energies, 17 runs (18 atoms, 216 k-points): from 34 s (bands at 8 k-points) to 72 s (bands at 68 k-points) on 16 vCPUs (AMD EPYC), summing to 16 min.", "Gaussian-process model of a hybrid's correction to the bands, 4 runs: 1 to 2 s each on 4 vCPUs (AMD EPYC), summing to 7 s.", "HSE06+SOC single point with band energies, 4 runs (18 atoms, 18 k-points, light settings): from 8.7 min (bands at 9 k-points) to 16 min (bands at 12 k-points) on 32 vCPUs (AMD EPYC), summing to 46 min.", "BoltzTraP2, band interpolation and Boltzmann transport (18 atoms, 27 bands, 823 irreducible k-points): 52 s on 4 vCPUs (AMD EPYC).", "BoltzTraP2, band interpolation and search for valleys (18 atoms, 27 bands, 823 irreducible k-points): 30 s on 4 vCPUs (AMD EPYC).", "Together these used 29 vCPU-hours."]}}